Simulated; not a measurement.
{"formula": "La3ScSb4", "space_group": "P2/c", "property": "Mössbauer parameters", "of": {"nucleus": "121Sb"}, "method": {"name": "r²SCAN+rVV10", "program": "dft", "known_error": "In our tests its isomer shifts missed 16 measured ones by 0.5 mm/s on average, and its quadrupole couplings missed 83 measured ones of various elements, three of them Sb's, by 10% in the median."}, "notes": ["The parameters are for atoms at rest. Velocities are for the γ ray of 37.13 keV. The coupling is eQVzz, for the ground level's tabulated quadrupole moment Q of −543 mb (Stone, IAEA, INDC(NDS)-0833, 2021). A site's number counts its element's sites in the structure's order.", "The isomer shift is against InSb, from the density at the nucleus by a straight line that is fitted to the measured shifts of 16 sites. In our tests that line put InSb itself at +0.47 mm/s, and not at zero. How well it ranks similar crystals hasn't been tested.", "Spin–orbit coupling is left out, which can move the gradients at and beside Sb. In our tests it moved some heavy elements' by next to nothing, and Bi's in Bi₂Se₃ by over half."], "values": {"sites": {"Sb1": {"isomer_shift_mm_per_s": 1.02, "quadrupole_coupling_mm_per_s": -2.83, "Vzz_1e21_V_per_m2": 6.45, "asymmetry": 0.17, "Vzz_axis": "along its bonds to La and Sc"}, "Sb2": {"isomer_shift_mm_per_s": 1.06, "quadrupole_coupling_mm_per_s": 2.81, "Vzz_1e21_V_per_m2": -6.4, "asymmetry": 0.12, "Vzz_axis": "towards a neighbouring La"}}, "mean_isomer_shift_mm_per_s": 1.04}, "structure": {"cell": {"a": 7.802, "b": 9.026, "c": 7.819, "beta": 109.53}, "sites": [["La", "2e", 0, 0.1235, 0.25], ["La", "2e", 0, 0.6284, 0.25], ["La", "2f", 0.5, 0.3725, 0.25], ["Sc", "2f", 0.5, 0.8764, 0.25], ["Sb", "4g", 0.2584, 0.3657, 0.5098], ["Sb", "4g", 0.2697, 0.1144, 0.9994]], "relaxed_in": "r²SCAN+rVV10", "starting_structure": "a calculated one from the Alexandria database"}, "ground_state": {"method": "r²SCAN+rVV10", "program": "dft", "energy_above_hull_meV_per_atom": 50, "magnetic_order": "none"}, "notes_on_the_results": {"notes": ["By Löwdin's projections, Sb1's valence shell holds 1.55 s and 3.93 p electrons, of which the p orbital along the axis of Vzz holds 1.32 electrons, and the two across it 1.31 each on average; Sb2's valence shell holds 1.58 s and 3.96 p electrons, of which the p orbital along the axis of Vzz holds 1.31 electrons, and the two across it 1.33 each on average. These counts move charge from anions to cations, so they compare only between sites with like neighbours, and to about 0.03 electron. In our tests an imbalance of under 0.2 electron followed the gradient poorly. In a few test crystals an s electron was worth about −19 mm/s of shift, and a p electron +1."]}, "run_times": {"this_property": ["r²SCAN+rVV10 single point with electric field gradients, 2 runs (16 atoms): 34 s (192 k-points) and 58 s (384 k-points) on 16 vCPUs (Intel Xeon).", "r²SCAN+rVV10 single point (16 atoms, 192 k-points): 1.8 min on 16 vCPUs (Intel Xeon).", "Together these used 53 vCPU-minutes."]}}